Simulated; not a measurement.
{"formula": "Bi2NiZrO6", "space_group": "P2_1/c", "property": "lattice thermal conductivity", "of": {"temperature_K": 600}, "method": {"name": "the phonons' Boltzmann equation with three-phonon, four-phonon and isotope scattering but none by spins, and wave-like tunnelling between branches, on forces from r²SCAN+U", "program": "The DFT code, phono3py 4.13 and FourPhonon 1.3, with our own scripts for the force constants", "known_error": "In our tests near 300 K, some in PBEsol, crystals that were too anharmonic for this method or had imaginary modes came out at 0.3 to 4 times the measured value."}, "notes": ["The crystal is taken as perfectly ordered, and any mixing of its elements on one kind of site, as in a solid solution, would usually lower the conductivity, and greatly if their masses differ widely.", "The forces are those of the antiferromagnetic state that was calculated, at 0 K. Heat that the spins carry is left out, and so is their scattering of phonons. That scattering would lower the lattice's part, above all where the spins are disordered. In our test at 300 K, MnF₂, MnO and MnTe, and NiO and Fe₂O₃ with a U, came out at 0.7 to 1.4 times their measured conductivities, but Cr₂O₃ at 3.4 times.", "Wavevectors q are in the reciprocal axes of the conventional cell.", "The vibrations are calculated without spin–orbit coupling, which can shift them with such heavy atoms.", "The remaining notes are on the crystal's structure and ground state.", "In our tests on oxides of divalent Mn or Ni, the gap in r²SCAN with a U was mostly too narrow, by up to 1.8 eV.", "With spin–orbit coupling a gap in r²SCAN+U is usually too narrow, so it needn't be nearer the real one than the gap without.", "r²SCAN+U can choose the wrong magnetic order, or give one to a crystal that really has none."], "caution": "Some of these results are doubtful; see the notes after them.", "structure": {"cell": {"a": 5.523, "b": 5.862, "c": 9.658, "beta": 124.34}, "sites": [["Bi", "4e", 0.241, 0.0439, 0.7516], ["Ni", "2a", 0, 0, 0], ["Zr", "2d", 0.5, 0, 0.5], ["O", "4e", 0.1312, 0.1883, 0.4471], ["O", "4e", 0.2662, 0.693, 0.4465], ["O", "4e", 0.3638, 0.035, 0.2485]], "relaxed_in": "r²SCAN+U (U = 2.4 eV on Ni)", "starting_structure": "a calculated one from the Alexandria database"}, "values": {"conductivity_W_per_m_K": null}, "ground_state": {"method": "r²SCAN+U", "program": "dft", "energy_above_hull_meV_per_atom": 75, "magnetic_order": "antiferromagnetic"}, "notes_on_the_results": {"notes": ["The conductivity isn't settled, since at 600 K the calculated widths of its phonons are on average 14.3% of their frequencies, and we trust this perturbation theory only up to 8%. The fitted force constants give no imaginary phonon.", "The solution itself came to 1.25 W/(m K), as a mean over directions. That and the figures below may be far off, and count as no values. In our tests, crystals that were too anharmonic mostly came out at 0.4 to 0.9 times their measured conductivities, but CuI at 4 times. The force constants were fitted to the forces in 36 randomly displaced supercells, with Born charges found by perturbation theory with PBEsol+U, on the crystal as relaxed in that, with a U of 6.2 eV on Ni.", "By direction, the solution came to 1.27 W/(m K) along a, 1.21 along b and 1.24 along c.", "The heat capacity is 3.06 MJ/(m³ K). In displacements as large as classical thermal motion's, the cubic forces are 22% of the harmonic ones. The strongest bonds set that figure, which says little of a loosely held atom. Over all the modes, most of which carry little heat, the phonons' widths are on average 14.3% of their frequencies. Four-phonon collisions make 35% of the scattering of those that carry the heat.", "Half of the heat is carried by phonons below 46 cm⁻¹, and nine tenths below 245, in a spectrum that reaches 640 and whose widest gap runs from 594 to 630. Half is carried by free paths of over 1.7 nm, in modes that hold 0.80% of the heat capacity. Half is carried by phonons that are faster than 2.0 km/s, and half by those that live longer than 1.3 ps. These medians follow whichever modes still carry the heat, so more scattering can raise them.", "By frequency, in steps of 50 cm⁻¹ from zero, the shares of the heat are 51, 14, 8, 11, 7, 4 and 2%, with 4% above 350. By branch, counted from the lowest at each wavevector, the first 6 carry 15, 22, 17, 1, 1 and 1%, and the other 54 together 43%.", "These are the 8 modes with the largest shares of the heat on this mesh of 315 wavevectors, each with its number of equivalent wavevectors, its frequency, speed and lifetime, and their joint share: branch 3 at q = (0, 1/7, 0), ×2, 40 cm⁻¹, 4.6 km/s, 4.2 ps, 4.0%; branch 3 at q = (1/9, 0, 0), ×2, 42 cm⁻¹, 4.8 km/s, 3.8 ps, 3.5%; branch 3 at q = (0, 0, 1/5), ×2, 41 cm⁻¹, 4.2 km/s, 4.7 ps, 3.3%; branch 2 at q = (0, 0, 1/5), ×2, 25 cm⁻¹, 2.8 km/s, 11 ps, 3.3%; branch 3 at q = (1/9, 0, −1/5), ×2, 40 cm⁻¹, 4.9 km/s, 3.5 ps, 3.1%; branch 2 at q = (1/9, 1/7, −1/5), ×4, 29 cm⁻¹, 2.4 km/s, 7.8 ps, 3.0%; branch 1 at q = (0, 0, 1/5), ×2, 24 cm⁻¹, 2.7 km/s, 9.6 ps, 2.9%; branch 2 at q = (1/9, 0, −1/5), ×2, 19 cm⁻¹, 2.4 km/s, 10.0 ps, 2.2%. The modes nearest Γ also stand for the longer waves that the mesh misses, so their shares, and those of the lowest frequencies, depend on the mesh. The four-phonon rates are sampled at random, so the lifetime and share of a mode that is scattered mostly that way can be far off.", "It would be 26% higher without four-phonon scattering, the same with one isotope of each element, and the same by relaxation times. Tunnelling between modes gives 63% of it, or 0.79 W/(m K), which is left out of the shares of the heat above. Our own correction for the longest sound waves, which phono3py's mesh samples poorly, gives 6% of the conductivity. In grains of 100 nm, whose walls scatter every phonon, it is 1.20 W/(m K), or 96% as much. That includes 0.79 W/(m K) of tunnelling, which was calculated again with the walls' scattering added to the modes' widths. Of the heat in those grains, tunnelling aside, half is carried below 59 cm⁻¹ and nine tenths below 254, and the lowest three branches carry 49%. With tunnelling, the conductivity within such a grain is 1.23 W/(m K) along a, 1.18 along b and 1.19 along c. Tunnelling isn't calculated again for the mean values without four-phonon scattering and with one isotope of each element, but is held at 0.79 W/(m K).", "By the fitted force constants, the lowest optical mode at Γ is 56 cm⁻¹, moving the atoms mostly along b, with 72% of its kinetic energy on Bi, 12% on O and 11% on Zr; and the lowest mode of the waves that double the cell, at q = (1/2, 1/2, 1/2), is 28 cm⁻¹, with 77% of its kinetic energy on Bi and 13% on Zr. Under 40 cm⁻¹ the fit can be off by tens of cm⁻¹, and can hide a weak instability. A mode can be low because its atoms are heavy, so these shares needn't show which atom is held most loosely.", "At 600 K its phonons are strongly damped. Heat then also shifts their frequencies, which is left out, and can change the value by a third or more.", "A separate calculation of its harmonic spectrum, by frozen waves, found no imaginary mode at its own wavevectors.", "The remaining notes are on the crystal's structure and ground state.", "The ground state's band edges weren't searched for again with spin–orbit coupling, so its gap with that may be too wide."]}, "run_times": {"this_property": ["Drawing of randomly displaced supercells: 4 s on 4 vCPUs (AMD EPYC).", "r²SCAN+U single point, 40 runs (spin-polarised): from 40 s (160 atoms, 2 k-points) to 6.4 min (200 atoms, 6 k-points) on 16 vCPUs, summing to 92 min.", "PBEsol+U single point (40 atoms, 16 k-points, spin-polarised): 56 s on 4 vCPUs (Intel Xeon).", "PBEsol+U single point (40 atoms, 80 k-points, spin-polarised): 59 s on 16 vCPUs (Intel Xeon).", "PBEsol+U relaxation (40 atoms, 16 k-points, spin-polarised, 6 steps): 20 s on 16 vCPUs (AMD EPYC).", "PBEsol+U single point with band energies, 2 runs (40 atoms, 80 k-points, spin-polarised): 79 s (bands at 61 k-points) and 2.2 min (bands at 33 k-points) on 16 vCPUs (Intel Xeon).", "PBEsol+U DFPT permittivity and Born charges with their ground state (40 atoms, 32 k-points, further k-points of its own for the field's response, spin-polarised): 3.0 min on 16 vCPUs (Intel Xeon).", "phono3py and FourPhonon, phonon Boltzmann transport with three-phonon scattering and randomly sampled four-phonon processes, after a fit of force constants to given forces (20 atoms, 315 three-phonon q-points): 6.2 min on 16 vCPUs (AMD EPYC).", "Together these used 28 vCPU-hours."]}}